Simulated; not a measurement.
{"formula": "TiS2", "space_group": "P-3m1", "property": "one free layer's structure and bands, and the energy to peel it off the crystal", "method": {"name": "r²SCAN+rVV10, with HSE06 for the gap that is marked so", "program": "dft", "known_error": "In our tests its exfoliation energies lay within the wide scatter of measurements for three crystals and 35% under the one measurement for a fourth, the gaps of 11 monolayers were on average a fifth narrower than tunnelling spectra give on a substrate (which itself narrows them), and the ionisation energies of three dichalcogenides were within 0.15 eV of the usual values on a substrate, so that with the narrow gaps their affinities came out 0.4 to 0.6 eV too large, while wide-gap BN's ionisation energy was 1.5 eV too small. Those tests were all without HSE06."}, "notes": ["The layer's values leave out spin–orbit coupling.", "The shortest contact between the crystal's layers is S–S.", "The layer was relaxed with about 14 Å of vacuum between its images, keeping its symmetry, and wasn't tested for distortions or unstable vibrations. Its cell is converged to about 0.3% by its stress, with any steps made between relaxations in fixed cells.", "The space group and the ground state are the bulk crystal's, as are the sizes of the errors in the later notes, though their warnings about the method hold for the layer too."], "caution": "Some of these results are doubtful; see the notes after them.", "structure": {"free_layer": {"layer_group_in_its_standard_setting": "p-3m1", "cell": {"a": 3.411, "b": 3.411, "gamma": 120.0}, "columns": ["element", "x", "y", "height_Å"], "atoms": [["Ti", 0.0, 0.0, 0.0], ["S", 0.3333, 0.6667, -1.405], ["S", 0.6667, 0.3333, 1.405]], "relaxed_in": "r²SCAN+rVV10"}, "bulk_crystal": {"cell": {"a": 3.411, "c": 5.74}, "sites": [["Ti", "1a", 0, 0, 0], ["S", "2d", "1/3", "2/3", 0.2448]], "relaxed_in": "r²SCAN+rVV10", "starting_structure": "a calculated one from the Alexandria database"}}, "values": {"exfoliation_energy_meV_per_Å2": 21.3, "exfoliation_energy_meV_per_atom": 72, "layer_band_gap_eV": 0.29, "layer_gap_is_direct": false, "layer_least_direct_gap_eV": 0.62, "layer_valence_top_at": "Γ", "layer_conduction_bottom_at": "M", "layer_band_gap_hse06_eV": 0.79, "layer_ionisation_energy_eV": 6.08, "layer_electron_affinity_eV": 5.79, "layer_magnetic_order": "none", "layer_thickness_between_outermost_nuclei_Å": 2.81, "layer_strain_when_freed_percent": 0.0, "layer_spacing_in_the_crystal_Å": 5.74, "shortest_contact_between_layers_Å": 3.53}, "ground_state": {"method": "r²SCAN+rVV10", "program": "dft", "energy_above_hull_meV_per_atom": 0, "magnetic_order": "none"}, "notes_on_the_results": {"notes": ["Where the edges lie is less sure than the gap, since other valleys may come close.", "In HSE06, by the DFT code, at the same positions and without spin–orbit coupling, the layer's gap is 0.79 eV, indirect by 0.39 eV. The crystal's gap in HSE06 is 0.62 eV.", "The remaining notes are on the crystal's structure and ground state.", "The crystal's relaxation began in space group C2/m with 6 atoms in the primitive cell, and ended within 0.03 Å of the higher symmetry of space group P-3m1.", "In r²SCAN+rVV10, a gap as narrow as this crystal's is often half the real one, or less."]}, "run_times": {"this_property": ["r²SCAN+rVV10 single point, 6 runs (3 atoms): from 6 s to 11 s (both of those: 567 k-points) on 4 vCPUs (AMD EPYC), summing to 46 s.", "r²SCAN+rVV10 relaxation in a fixed cell, 2 runs (3 atoms, 81 k-points, cell with vacuum): 7 s (2 steps) and 7 s (3 steps) on 4 vCPUs (AMD EPYC).", "r²SCAN+rVV10 single point with band energies, 2 runs (3 atoms, 81 k-points, cell with vacuum): 8 s (bands at 22 k-points) and 11 s (bands at 103 k-points) on 4 vCPUs (AMD EPYC).", "HSE06 single point with band energies, 2 runs (3 atoms): 8 s (288 k-points, bands at 3 k-points) and 12 s (144 k-points, bands at 2 k-points) on 16 vCPUs (AMD EPYC).", "HSE06 single point, 2 runs (3 atoms): 10 s (288 k-points) and 25 s (144 k-points) on 16 vCPUs (AMD EPYC).", "Together these used 20 vCPU-minutes."]}}